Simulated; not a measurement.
{"formula": "C3H12Li2N6O7S", "space_group": "C2/c", "property": "effective masses", "method": {"name": "r²SCAN+rVV10 without spin–orbit coupling or phonons, as the bare bands' conductivity masses, averaged over each edge's carriers at 300 K", "program": "The DFT code and BoltzTraP2 26.3.1", "known_error": "We have no test on bands as narrow as its holes', whose masses depend strongly on the functional, and whose real carriers often hop as small polarons, while in our tests the electrons' masses of 12 semiconductors were 8% off HSE06's."}, "notes": ["A carrier's mass is the harmonic mean over directions.", "The distance to the next band is the least at one k-point, among the states within 0.1 eV of the edge.", "The remaining notes are on the crystal's structure and ground state.", "The gap in r²SCAN+rVV10 is typically 20 to 30% too narrow, by our tests."], "structure": {"cell": {"a": 17.01, "b": 9.178, "c": 7.678, "beta": 112.79}, "sites": [["Li", "8f", 0.0707, 0.1923, 0.1695], ["C", "4e", 0, 0.4586, 0.25], ["C", "8f", 0.2455, 0.3312, 0.2362], ["O", "4e", 0, 0.3219, 0.25], ["O", "8f", 0.0042, 0.1755, 0.9093], ["O", "8f", 0.0771, 0.0121, 0.3059], ["O", "8f", 0.176, 0.2907, 0.243], ["N", "8f", 0.0639, 0.4646, 0.7306], ["N", "8f", 0.1796, 0.209, 0.6285], ["N", "8f", 0.247, 0.4159, 0.0949], ["H", "8f", 0.0522, 0.3593, 0.6865], ["H", "8f", 0.1043, 0.4753, 0.1912], ["H", "8f", 0.1248, 0.1588, 0.617], ["H", "8f", 0.1816, 0.2478, 0.5066], ["H", "8f", 0.1915, 0.433, 0.9839], ["H", "8f", 0.1967, 0.0496, 0.9073], ["S", "4e", 0, 0.9194, 0.25]], "relaxed_in": "r²SCAN+rVV10", "starting_structure": "a calculated one from the Materials Project"}, "values": {"electron_mass_mₑ": 1.9, "electron_masses_by_direction_mₑ": {"at 19° from [10−1]": 1.4, "along b": 1.5, "at 25° from [101]": 4.7}, "electron_density_of_states_mass_mₑ": 1.9, "effective_density_of_conduction_states_at_300_K_per_cm3": 6.6e+19, "conduction_bottom_at": "Γ", "distance_to_the_next_conduction_band_eV": 0.08, "hole_mass_mₑ": 7.1, "hole_masses_by_direction_mₑ": {"along b": 3.5, "at 25° from [101]": 10, "at 18° from [10−1]": 25}, "hole_density_of_states_mass_mₑ": 11, "effective_density_of_valence_states_at_300_K_per_cm3": 9.2e+20, "valence_top_at": "Γ", "distance_to_the_next_valence_band_eV": 0.0}, "ground_state": {"method": "r²SCAN+rVV10", "program": "dft", "energy_above_hull_meV_per_atom": 2, "magnetic_order": "none"}, "run_times": {"this_property": ["r²SCAN+rVV10 single point with band energies, 6 runs (62 atoms, 24 k-points): from 10 s (bands at 1 k-point) to 75 s (bands at 320 k-points) on 16 vCPUs (AMD EPYC), summing to 4.4 min.", "BoltzTraP2, band interpolation and Boltzmann transport (62 atoms, 14 bands, 344 irreducible k-points): 8 s on 4 vCPUs (AMD EPYC).", "Together these used 71 vCPU-minutes."]}}